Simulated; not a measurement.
{"material": "TiNi₃ on AlN(0001)", "family": "contacts to nitride semiconductors", "design": {"semiconductor": "AlN", "face": "(0001)", "contact": "TiNi3"}, "name": "TiNi₃ on AlN(0001)", "semiconductor": "AlN", "semiconductor_face": "(0001)", "contact": "TiNi3", "contact_structure": "relaxed from COD 1010452", "contact_space_group": "P6_3/mmc", "spin": "none, so any magnetic order is left out", "terminating_element": null, "segregated_element": null, "method": "Periodic cells of alternating semiconductor and contact, each with two interfaces and its own orientation of the contact, which takes the strain. The learned potential PET-MAD chose each cell's endings and arrangement. Our DFT code then relaxed all but the semiconductor's middle in r²SCAN (PAW, 480 eV). A barrier joins r²SCAN's Fermi level to the bulk's HSE06 band edges through the electrostatic potential in that middle, with spin–orbit coupling in the valence edge. It is the named face's, and the interface energy is the mean of that face's and the opposite one's. The interface energy is against the bulk semiconductor and the strained contact, whose strain energy is the learned potential's, at the chemical potentials given, which are in the middle of any range that is left free, and against the pure element for any added atoms. That with no reservoir has each cell at the potentials that favour it least, of those that the two crystals allow. A relaxation has settled once its forces are under 0.12 eV/Å and the next step promises under 0.03 eV, or once they are under 0.35 eV/Å and two steps have gained under 0.03 eV.", "check_against_measurements": {"summary": "This method failed its comparison with measurements on such contacts. Against published electron barriers of 13 contacts on GaN and AlN, it was 1.16 eV off (root mean square), though studies of n-type and p-type layers differ by more than that among themselves. Within one study, the difference between two contacts was 1.00 eV off, which is worse than the 0.42 eV of predicting none. AlGaN₂, BN, most compounds and interface energies are unchecked. That comparison came before the search was made to favour stoichiometric faces, and a rerun of most of its cases was still worse than predicting none. The calculated gaps of GaN and AlN are 3.15 and 5.61 eV, against a measured 3.43 (Liu et al., MRS Proceedings) and 6.02 (Physical Review B 82, 075208, 2010). So these values are this method's, and aren't known to be a real contact's.", "properties": {}}, "notes": ["with one cell, the barrier is that of the arrangement found, and another search could give a different one", "on this polar face the barrier is rough, as the potential's slope in the semiconductor's middle is followed in a straight line to the face", "every interface is clean and at 0 K; the search lets the outer 3 to 4 Å of each crystal mix, which for a reactive metal can take up most or all of the contact, as that may be only 11 Å thick", "the search is short and can miss the lowest arrangement, and the barriers have no image lowering or band bending", "the k-mesh is shifted to leave out the zone's centre, so states at a band's very edge aren't sampled; a negative barrier means that the Fermi level lies in the band, and its size is rough", "VASP supplied the band edges' small steps from the k-mesh to the true extrema, and the spin–orbit shift", "in choosing the cells, any more or less N than a stoichiometric face has was priced at whichever end of the semiconductor's range of chemical potentials favours it least", "the search could add or remove outer atoms, so the element that meets the contact needn't be the one that usually ends this face"], "electron_barrier_eV": 3.1, "hole_barrier_eV": 2.51, "hse06_band_gap_eV": 5.61, "interface_energy_J_per_m2": 2.12, "interface_energy_with_no_reservoir_J_per_m2": 2.12, "values_are": "means over the cells", "cells_without_a_result": 0, "barrier_standard_error_eV": 0.27, "barrier_standard_error_is": "from the 0.27 eV by which such a contact's cells usually scatter", "chemical_potentials_against_the_elements_eV": {"Al": -1.63, "N": -1.63, "Ti": -0.94, "Ni": -0.31}, "cells": [{"contact_face": "(0001)", "contact_strains_percent": [6.5, 6.5], "area_angstrom2": 25.1, "formula": "Al27N27Ni30Ti10", "electron_barrier_eV": 3.1, "hole_barrier_eV": 2.51, "interface_energy_J_per_m2": 2.12, "rough_electron_barrier_at_the_opposite_face_eV": 2.15, "k_mesh": [6, 6, 1], "largest_force_eV_per_angstrom": 0.017, "relaxation_settled": true, "thickest_mixed_layer_angstrom": 0.0, "contact_atoms": 40, "contact_atoms_over_3.6_angstrom_from_the_semiconductors": 32, "structure_from_the_learned_potential": {"lattice_angstrom": [[0.0, 5.38, 0.0], [-4.659, -2.69, 0.0], [-0.011, 1.792, 42.352]], "species": ["Ti", "Ni", "Ni", "Ni", "Ni", "Ni", "Ni", "Ti", "N", "N", "N", "Al", "Al", "Al", "N", "N", "N", "Al", "Al", "Al", "N", "N", "N", "Al", "Al", "Al", "N", "N", "N", "Al", "Al", "Al", "N", "N", "N", "Al", "Al", "Al", "N", "N", "N", "Al", "Al", "Al", "N", "N", "N", "Al", "Al", "Al", "N", "N", "N", "Al", "Al", "Al", "N", "N", "N", "Al", "Al", "Al", "Ni", "Ni", "Ni", "Ti", "Ti", "Ni", "Ni", "Ni", "Ti", "Ni", "Ni", "Ni", "Ni", "Ni", "Ni", "Ti", "Ti", "Ni", "Ni", "Ni", "Ni", "Ni", "Ni", "Ti", "Ti", "Ni", "Ni", "Ni", "Ni", "Ni", "Ni", "Ti"], "cartesian_positions_angstrom": [[-3.099, 3.586, -14.075], [-0.831, 4.861, -14.006], [-3.131, 0.983, -14.005], [-0.683, 2.221, -14.005], [-2.426, -0.341, -12.14], [-0.038, 0.753, -12.139], [-2.182, 2.271, -12.139], [-4.655, 0.891, -11.834], [-3.174, 0.032, -10.29], [-4.654, 2.61, -10.287], [-1.488, 2.728, -10.287], [-3.053, 1.821, -9.659], [-1.605, -0.87, -9.659], [-4.659, -0.961, -9.658], [0.0, 1.779, -7.785], [-3.094, 1.798, -7.785], [-1.564, -0.891, -7.785], [-1.548, 2.692, -7.164], [-3.112, 0.002, -7.164], [-0.0, 5.372, -7.164], [-3.108, 0.0, -5.283], [-0.0, -0.004, -5.283], [-1.551, 2.69, -5.283], [-0.0, 1.791, -4.671], [-1.554, 4.483, -4.671], [-3.105, 1.793, -4.671], [0.0, 1.793, -2.781], [-1.553, 4.483, -2.781], [-3.106, 1.793, -2.781], [-3.106, 0.0, -2.193], [0.0, 0.0, -2.193], [-1.553, 2.69, -2.193], [-3.106, 0.0, -0.294], [0.0, 0.0, -0.294], [-1.553, 2.69, -0.294], [0.0, 1.793, 0.294], [-1.553, 4.483, 0.294], [-3.106, 1.793, 0.294], [0.0, 1.793, 2.193], [-1.553, 4.483, 2.193], [-3.106, 1.793, 2.193], [-3.106, 0.0, 2.781], [0.0, 0.0, 2.781], [-1.553, 2.69, 2.781], [-3.105, 0.0, 4.68], [-0.001, 0.0, 4.692], [-1.553, 2.689, 4.69], [0.005, 1.798, 5.264], [-1.559, 4.484, 5.265], [-3.105, 1.788, 5.265], [-4.649, -0.887, 7.177], [-1.566, -0.89, 7.177], [-3.102, 1.78, 7.178], [-4.658, 2.69, 7.721], [-1.553, 2.692, 7.732], [-3.107, 0.001, 7.781], [-0.001, 5.379, 9.607], [-1.553, 2.689, 9.637], [-3.107, -0.0, 9.771], [-0.033, 1.756, 10.271], [-1.507, 4.472, 10.271], [-3.122, 1.839, 10.27], [-0.818, 1.4, 12.571], [-0.807, 3.98, 12.573], [-3.047, 2.7, 12.571], [-3.11, 0.002, 12.7], [-4.662, 2.691, 14.425], [-2.3, 1.408, 14.567], [-0.075, 2.69, 14.568], [-2.299, 3.976, 14.568], [-3.112, -0.001, 16.553], [-0.774, 1.329, 16.513], [-3.125, 2.692, 16.514], [-0.772, 4.046, 16.515], [-1.47, -0.001, 18.49], [-3.933, -1.42, 18.49], [-3.93, 1.422, 18.49], [-1.557, 2.69, 18.465], [-3.111, -0.001, 20.454], [-3.109, 2.69, 20.456], [-0.782, 4.032, 20.456], [-0.782, 1.344, 20.456], [-2.294, 1.417, 22.424], [-2.294, 3.962, 22.424], [-0.089, 2.688, 22.424], [-0.004, 5.379, 22.427], [-3.112, -0.002, 24.394], [-0.788, 1.349, 24.394], [-3.101, 2.692, 24.395], [-0.783, 4.023, 24.395], [-1.46, -0.02, 26.353], [-3.953, -1.421, 26.353], [-3.92, 1.438, 26.354], [-1.559, 2.689, 26.394]]}, "structure_relaxed_in_r2scan": {"lattice_angstrom": [[0.0, 5.38, 0.0], [-4.659, -2.69, 0.0], [-0.01, 1.792, 42.416]], "species": ["Ti", "Ni", "Ni", "Ni", "Ni", "Ni", "Ni", "Ti", "N", "N", "N", "Al", "Al", "Al", "N", "N", "N", "Al", "Al", "Al", "N", "N", "N", "Al", "Al", "Al", "N", "N", "N", "Al", "Al", "Al", "N", "N", "N", "Al", "Al", "Al", "N", "N", "N", "Al", "Al", "Al", "N", "N", "N", "Al", "Al", "Al", "N", "N", "N", "Al", "Al", "Al", "N", "N", "N", "Al", "Al", "Al", "Ni", "Ni", "Ni", "Ti", "Ti", "Ni", "Ni", "Ni", "Ti", "Ni", "Ni", "Ni", "Ni", "Ni", "Ni", "Ti", "Ti", "Ni", "Ni", "Ni", "Ni", "Ni", "Ni", "Ti", "Ti", "Ni", "Ni", "Ni", "Ni", "Ni", "Ni", "Ti"], "cartesian_positions_angstrom": [[-3.102, 3.582, -14.088], [-0.832, 4.874, -14.011], [-3.118, 0.972, -14.013], [-0.696, 2.214, -14.012], [-2.468, -0.353, -12.141], [-0.009, 0.724, -12.142], [-2.171, 2.31, -12.142], [-4.658, 0.895, -11.845], [-3.159, 0.028, -10.256], [-4.657, 2.63, -10.255], [-1.502, 2.722, -10.255], [-3.057, 1.822, -9.66], [-1.602, -0.868, -9.66], [-4.659, -0.954, -9.661], [-0.0, 1.786, -7.763], [-3.099, 1.797, -7.763], [-1.56, -0.893, -7.763], [-1.549, 2.692, -7.17], [-3.109, 0.002, -7.17], [0.0, 5.376, -7.17], [-3.108, 0.001, -5.273], [0.0, -0.002, -5.273], [-1.551, 2.691, -5.273], [-0.0, 1.792, -4.678], [-1.554, 4.484, -4.678], [-3.105, 1.794, -4.678], [0.0, 1.793, -2.781], [-1.553, 4.483, -2.781], [-3.106, 1.793, -2.781], [-3.106, 0.0, -2.193], [0.0, 0.0, -2.193], [-1.553, 2.69, -2.193], [-3.106, 0.0, -0.294], [0.0, 0.0, -0.294], [-1.553, 2.69, -0.294], [0.0, 1.793, 0.294], [-1.553, 4.483, 0.294], [-3.106, 1.793, 0.294], [0.0, 1.793, 2.193], [-1.553, 4.483, 2.193], [-3.106, 1.793, 2.193], [-3.106, 0.0, 2.781], [0.0, 0.0, 2.781], [-1.553, 2.69, 2.781], [-3.106, 0.001, 4.669], [0.0, 0.001, 4.682], [-1.553, 2.69, 4.682], [0.007, 1.798, 5.272], [-1.559, 4.488, 5.273], [-3.106, 1.786, 5.273], [-4.644, -0.888, 7.169], [-1.566, -0.887, 7.169], [-3.105, 1.779, 7.169], [-4.658, 2.691, 7.741], [-1.552, 2.691, 7.739], [-3.105, 0.001, 7.811], [0.001, 5.381, 9.611], [-1.552, 2.691, 9.61], [-3.104, 0.002, 9.781], [-0.047, 1.763, 10.293], [-1.5, 4.458, 10.294], [-3.108, 1.853, 10.291], [-0.807, 1.387, 12.609], [-0.808, 3.98, 12.61], [-3.061, 2.694, 12.608], [-3.108, 0.004, 12.673], [-4.666, 2.684, 14.45], [-2.307, 1.39, 14.584], [-0.058, 2.685, 14.587], [-2.314, 3.987, 14.585], [-3.113, -0.003, 16.567], [-0.777, 1.329, 16.541], [-3.126, 2.687, 16.54], [-0.778, 4.041, 16.54], [-1.489, -0.004, 18.52], [-3.927, -1.413, 18.52], [-3.925, 1.404, 18.52], [-1.559, 2.685, 18.484], [-3.113, -0.002, 20.485], [-3.109, 2.688, 20.49], [-0.784, 4.028, 20.49], [-0.784, 1.343, 20.49], [-2.301, 1.404, 22.462], [-2.302, 3.974, 22.461], [-0.074, 2.685, 22.462], [-0.007, 5.374, 22.46], [-3.112, -0.003, 24.429], [-0.789, 1.347, 24.435], [-3.104, 2.692, 24.435], [-0.784, 4.021, 24.436], [-1.475, -0.018, 26.402], [-3.944, -1.415, 26.403], [-3.917, 1.422, 26.402], [-1.559, 2.687, 26.438]]}}], "run_times": ["structure search with the learned potential PET-MAD, 2 runs (94 to 231 atoms): 564 to 1,483 s each on 16 vCPUs (AMD EPYC).", "r²SCAN relaxation in our DFT code (94 atoms): 217 s on 16 vCPUs (AMD EPYC).", "r²SCAN single point in our DFT code (94 atoms): 505 s on 16 vCPUs (AMD EPYC)."]}